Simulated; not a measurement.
{"material": "amorphous SiO₂/largely crystalline HfO₂ with an oxide layer of 50% Dy and 50% Po", "family": "dipole layers between amorphous silica and largely crystalline hafnia", "design": {"dopant": "Dy", "codopant": "Po", "share": 50}, "added_cations_1e14_per_cm2": {"Dy": 3.63, "Po": 3.63}, "method": "Learned potentials made this structure. NEP89 quenched the two films, and PET-MAD relaxed them, and then, with every mass set to 25 u, melted the middle of the stack at 5000 K, held it at 3200 K for 4.5 ps, cooled it to 1400 K in 9 ps and then to 100 K, and relaxed it. r²SCAN in our DFT code at 500 eV (PAW, Γ point, dipole correction) then relaxed it for up to 12 steps, towards 0.12 eV/Å. Atoms tagged 0 stayed where the potentials put them, and those tagged 2 moved as one body. The undoped stacks' and crystalline oxides' values were calculated beforehand in our DFT code, with the same PAW files. A threshold shift is the vacuum step of a blank, which is the same stack with a layer of HfO₂, less this stack's. The learned potential is poor for open 4f shells, so it melted Y in place of Dy, and only the DFT relaxation tells the two apart. There Dy is trivalent, with its 4f electrons held in the core, so their levels are left out of the gap.", "check_against_measurements": "This method missed its check: for six elements, differences between mean shifts were 0.32 V off, where 0.25 was allowed and predicting no change gives 0.44. That supports a large change's direction, and not its size. The other quantities are unchecked. Measured with Dy alone, in other stacks: about −0.25 V from a 1 nm cap, of which an unknown share reached the interface (Van Elshocht et al., Journal of Vacuum Science and Technology B 27, 209, 2009). No measured shift was compared for Po.", "limits": "There is no silicon channel, gate metal or fixed charge, and the layer was put at the interface by hand. The potentials have no explicit long-range electrostatics. PET-MAD's energies favour large dipoles more than r²SCAN's do, so it probably exaggerates differences between layers. The slab's free faces can set its gap. The melt's height is fixed by an assumed volume for each oxide, which the added thickness mostly repeats.", "note": "This is one small glass. Its step scatters from glass to glass by 0.6 to 1.2 V, depending on the layer, so only the mean of many is a prediction. A state's shares are as our DFT code divides it among the atoms, and another division would give other shares.", "caution": "Some of these results are doubtful; see the notes after them.", "zero_of_the_shifts": "The blank only adds HfO₂ to HfO₂, which should shift nothing, yet its vacuum step lies 0.26 ± 0.05 V from that of the stack with no layer, for an unknown cause. So the zero of these shifts is unsure by about that much, and those from the blank were mostly more negative than the measured ones.", "threshold_shift_of_all_cells_V": {"mean": -0.681, "standard_error": 0.073, "cells": 126, "mean_from_the_stack_with_no_layer": -0.402}, "r2SCAN": {"vacuum_step_hafnia_less_silica_eV": -0.481, "slab_gap_eV": 3.05, "highest_filled_state_shares": {"O": 0.95, "Si": 0.0, "Hf": 0.05, "Po": 0.0, "Dy": 0.0}, "lowest_empty_state_shares": {"O": 0.5, "Si": 0.03, "Hf": 0.02, "Po": 0.45, "Dy": 0.01}, "threshold_shift_V": -1.447, "largest_force_left_eV_per_angstrom": 0.417, "dopants": {"Dy": {"effective_coordination_number": 5.26, "oxygen_bond_angstrom": 2.257, "share_of_its_oxygens_on_Si": 0.4, "share_of_its_oxygens_on_Hf": 0.55}, "Po": {"effective_coordination_number": 3.65, "oxygen_bond_angstrom": 2.065, "share_of_its_oxygens_on_Si": 0.6, "share_of_its_oxygens_on_Hf": 0.2}}, "Si_O_Si_bridges": 40, "oxygens_on_one_Si": 16, "O_O_bonds": 0}, "structure_from_the_learned_potentials": {"cell_angstrom": [10.5, 10.5, 29.0], "elements": "O O O O Si O O Si Si Si O O Si O O O O Si Si O O O O O Si Si O Si O O O O O Si Si Si O Si Si Si Si O O O O O O Si O O O O O O O O O O Si Si Si O O Si O O Si O O O Si O O O O O Hf O O Hf O O O O Hf O O O O O O O Hf O Hf O Hf O O Hf O O Hf Hf Hf Hf O Hf Hf O O Hf O O Hf O O O O O O Hf Hf O Hf O O O O O Hf Hf Hf O O Hf O Hf O O Hf O O O O Po O Po Po O Dy O O Dy O O O O Dy O Dy O Po O O O", "tags": "1011010000011000100100010110010101111111100011011001010111101110100100012111122221221221111122111222111211122112121221212111211212122222122112221111111111111111111111", "positions_angstrom": [[5.088, 7.59, 13.453], [8.428, 9.501, 7.194], [1.301, 2.544, 9.356], [1.486, 4.672, 15.654], [6.46, 1.243, 5.718], [7.617, 2.139, 15.15], [7.334, 5.438, 5.435], [0.918, 10.482, 6.232], [5.293, 10.36, 7.963], [8.407, 6.592, 5.893], [3.147, 2.494, 5.801], [7.998, 4.204, 13.228], [6.552, 7.788, 10.75], [2.041, 4.934, 5.771], [6.105, 4.55, 7.684], [6.341, 0.931, 7.31], [5.376, 0.111, 9.553], [0.314, 2.493, 8.045], [7.405, 8.448, 7.89], [9.887, 10.384, 9.462], [0.814, 1.424, 6.954], [8.409, 8.034, 5.063], [5.873, 8.886, 7.501], [4.67, 5.262, 9.834], [0.693, 5.272, 6.639], [6.604, 8.082, 13.563], [7.726, 6.917, 13.789], [3.574, 0.929, 5.846], [9.287, 2.164, 8.438], [5.225, 2.748, 9.481], [3.861, 0.274, 7.322], [5.451, 1.406, 11.836], [2.281, 0.068, 5.334], [0.585, 9.449, 9.034], [1.168, 6.064, 14.908], [1.056, 0.266, 15.858], [3.119, 5.893, 11.821], [1.187, 6.719, 9.362], [8.755, 2.553, 9.937], [1.629, 5.255, 11.917], [1.697, 9.968, 11.585], [7.872, 6.982, 7.385], [10.147, 10.115, 5.283], [5.003, 0.852, 5.048], [7.045, 8.73, 12.025], [1.903, 9.746, 9.964], [0.218, 3.897, 7.304], [5.83, 1.496, 10.314], [1.815, 1.124, 11.707], [9.927, 5.966, 5.868], [1.153, 6.205, 7.866], [4.961, 7.728, 10.594], [7.592, 0.254, 5.057], [2.898, 9.212, 12.394], [3.555, 4.084, 7.812], [9.934, 2.153, 11.063], [8.582, 5.808, 17.917], [2.325, 1.321, 16.028], [1.082, 2.339, 10.956], [6.264, 4.364, 6.053], [3.897, 6.504, 10.499], [0.134, 7.92, 9.446], [0.77, 5.702, 10.585], [4.898, 4.13, 8.725], [8.431, 4.107, 10.241], [6.743, 2.852, 5.603], [3.355, 4.049, 6.186], [2.732, 7.11, 9.579], [0.94, 9.397, 7.436], [4.732, 4.597, 5.497], [8.635, 9.6, 5.585], [7.431, 8.465, 9.543], [4.584, 9.544, 22.137], [3.21, 9.552, 18.163], [7.987, 7.793, 16.405], [3.272, 4.561, 20.219], [9.898, 3.996, 17.73], [7.353, 0.798, 23.896], [2.055, 9.542, 21.931], [0.813, 2.544, 23.519], [7.353, 7.8, 23.908], [6.552, 4.982, 16.06], [7.353, 4.293, 23.903], [4.91, 4.298, 23.945], [6.621, 9.244, 16.657], [4.91, 7.792, 23.948], [4.588, 2.546, 22.132], [8.191, 7.765, 20.137], [8.422, 2.509, 18.16], [10.183, 1.021, 15.406], [0.509, 10.032, 17.238], [6.135, 0.898, 19.846], [6.058, 2.545, 23.525], [9.832, 9.544, 22.14], [4.298, 4.52, 18.554], [1.582, 3.63, 11.83], [7.339, 2.56, 19.873], [4.911, 0.797, 23.948], [7.304, 6.053, 21.947], [6.057, 9.544, 23.529], [0.823, 7.885, 19.292], [3.287, 7.816, 20.266], [9.897, 0.882, 18.423], [0.808, 6.045, 23.521], [4.55, 0.611, 18.629], [1.982, 9.574, 19.833], [3.031, 6.173, 18.121], [3.47, 7.794, 22.416], [6.052, 6.045, 23.529], [3.397, 0.529, 20.292], [6.968, 6.253, 11.032], [8.717, 7.796, 22.43], [9.314, 4.194, 15.812], [7.303, 9.546, 21.943], [7.439, 5.899, 19.574], [4.587, 6.046, 22.128], [10.165, 4.298, 23.95], [0.485, 2.4, 17.827], [2.106, 7.798, 23.895], [8.592, 0.846, 20.259], [9.833, 6.048, 22.135], [1.851, 6.143, 19.807], [7.401, 9.672, 19.849], [0.544, 0.354, 19.853], [3.473, 4.296, 22.413], [5.854, 9.082, 18.721], [8.456, 4.285, 20.326], [2.06, 2.547, 21.931], [5.544, 6.318, 18.978], [2.106, 4.291, 23.888], [4.259, 7.766, 18.292], [3.475, 0.795, 22.414], [8.721, 4.297, 22.428], [10.166, 0.796, 23.948], [9.836, 2.548, 22.136], [0.812, 9.542, 23.52], [0.5, 5.091, 18.934], [8.723, 0.796, 22.425], [2.106, 0.792, 23.884], [2.541, 6.962, 14.762], [8.123, 5.89, 15.643], [2.057, 6.051, 21.935], [10.164, 7.793, 23.952], [7.308, 2.55, 21.942], [0.83, 5.705, 13.268], [3.405, 8.739, 14.359], [4.976, 8.148, 16.45], [9.322, 2.473, 14.178], [2.985, 3.098, 15.124], [4.013, 4.115, 16.498], [6.283, 1.029, 13.748], [8.378, 1.007, 12.986], [6.659, 9.419, 14.529], [9.906, 7.955, 17.549], [4.346, 2.488, 18.295], [5.884, 0.595, 16.926], [8.421, 9.794, 18.073], [6.278, 3.994, 18.935], [8.898, 10.187, 11.329], [1.501, 9.588, 14.862], [6.148, 2.926, 16.579], [4.86, 2.216, 14.855], [8.647, 5.47, 11.868], [0.236, 9.519, 12.057], [7.507, 1.538, 10.223], [10.435, 6.784, 15.674]]}, "structure_after_r2SCAN": {"cell_angstrom": [10.5, 10.5, 29.0], "elements": "O O O O Si O O Si Si Si O O Si O O O O Si Si O O O O O Si Si O Si O O O O O Si Si Si O Si Si Si Si O O O O O O Si O O O O O O O O O O Si Si Si O O Si O O Si O O O Si O O O O O Hf O O Hf O O O O Hf O O O O O O O Hf O Hf O Hf O O Hf O O Hf Hf Hf Hf O Hf Hf O O Hf O O Hf O O O O O O Hf Hf O Hf O O O O O Hf Hf Hf O O Hf O Hf O O Hf O O O O Po O Po Po O Dy O O Dy O O O O Dy O Dy O Po O O O", "tags": "1011010000011000100100010110010101111111100011011001010111101110100100012111122221221221111122111222111211122112121221212111211212122222122112221111111111111111111111", "positions_angstrom": [[5.161, 7.48, 13.369], [8.428, 9.501, 7.194], [1.302, 2.531, 9.351], [1.362, 4.684, 15.737], [6.46, 1.243, 5.718], [7.759, 2.035, 15.154], [7.334, 5.438, 5.435], [0.918, 10.482, 6.232], [5.293, 10.36, 7.963], [8.407, 6.592, 5.893], [3.147, 2.494, 5.801], [7.798, 4.002, 12.916], [6.547, 7.75, 10.708], [2.041, 4.934, 5.771], [6.105, 4.55, 7.684], [6.341, 0.931, 7.31], [5.374, 0.115, 9.545], [0.314, 2.493, 8.045], [7.405, 8.448, 7.89], [9.896, 10.399, 9.468], [0.814, 1.424, 6.954], [8.409, 8.034, 5.063], [5.873, 8.886, 7.501], [4.64, 5.267, 9.822], [0.693, 5.272, 6.639], [6.651, 8.017, 13.505], [7.776, 6.872, 13.766], [3.574, 0.929, 5.846], [9.287, 2.164, 8.438], [5.234, 2.76, 9.501], [3.861, 0.274, 7.322], [5.477, 1.344, 11.843], [2.281, 0.068, 5.334], [0.583, 9.452, 9.033], [1.15, 6.062, 14.903], [1.283, 0.332, 15.694], [3.1, 5.895, 11.818], [1.165, 6.719, 9.364], [8.746, 2.538, 9.918], [1.615, 5.245, 11.916], [1.72, 9.939, 11.576], [7.872, 6.982, 7.385], [10.147, 10.115, 5.283], [5.003, 0.852, 5.048], [7.097, 8.646, 11.978], [1.906, 9.736, 9.948], [0.218, 3.897, 7.304], [5.832, 1.491, 10.32], [1.803, 1.102, 11.694], [9.927, 5.966, 5.868], [1.153, 6.205, 7.866], [4.956, 7.724, 10.558], [7.592, 0.254, 5.057], [2.934, 9.177, 12.354], [3.555, 4.084, 7.812], [9.925, 2.195, 11.065], [8.797, 5.868, 17.771], [2.68, 1.21, 15.994], [1.081, 2.324, 10.95], [6.264, 4.364, 6.053], [3.878, 6.508, 10.497], [0.112, 7.923, 9.437], [0.746, 5.708, 10.595], [4.898, 4.13, 8.725], [8.439, 4.114, 10.1], [6.743, 2.852, 5.603], [3.355, 4.049, 6.186], [2.706, 7.115, 9.59], [0.94, 9.397, 7.436], [4.732, 4.597, 5.497], [8.635, 9.6, 5.585], [7.438, 8.454, 9.53], [4.798, 9.676, 21.982], [3.324, 9.664, 18.015], [8.053, 7.909, 16.37], [3.471, 4.689, 20.061], [10.287, 4.147, 17.342], [7.567, 0.93, 23.742], [2.269, 9.674, 21.776], [1.027, 2.676, 23.364], [7.566, 7.932, 23.754], [6.547, 5.143, 16.113], [7.566, 4.425, 23.748], [5.123, 4.43, 23.79], [6.694, 9.35, 16.545], [5.123, 7.924, 23.793], [4.802, 2.678, 21.977], [8.387, 7.909, 19.864], [8.708, 2.727, 18.004], [10.744, 1.308, 14.902], [0.484, 10.183, 16.984], [6.348, 1.079, 19.569], [6.272, 2.677, 23.371], [10.045, 9.676, 21.985], [4.501, 4.678, 18.419], [1.584, 3.622, 11.811], [7.602, 2.724, 19.714], [5.125, 0.929, 23.793], [7.518, 6.185, 21.793], [6.27, 9.676, 23.374], [0.991, 8.005, 19.172], [3.47, 7.941, 20.12], [10.054, 1.048, 18.255], [1.021, 6.177, 23.367], [4.686, 0.746, 18.45], [2.155, 9.697, 19.706], [3.193, 6.305, 17.99], [3.684, 7.926, 22.262], [6.266, 6.177, 23.374], [3.6, 0.653, 20.125], [6.952, 6.206, 10.942], [8.931, 7.928, 22.275], [9.254, 4.277, 15.515], [7.516, 9.678, 21.789], [7.632, 6.001, 19.44], [4.8, 6.178, 21.974], [10.379, 4.43, 23.795], [0.712, 2.46, 17.501], [2.32, 7.93, 23.74], [8.788, 0.972, 20.102], [10.047, 6.18, 21.981], [2.01, 6.251, 19.666], [7.552, 9.84, 19.694], [0.743, 0.495, 19.635], [3.686, 4.428, 22.259], [5.971, 9.252, 18.575], [8.657, 4.435, 20.207], [2.273, 2.679, 21.776], [5.736, 6.469, 18.843], [2.32, 4.423, 23.733], [4.401, 7.886, 18.203], [3.688, 0.927, 22.259], [8.934, 4.429, 22.274], [10.38, 0.928, 23.793], [10.049, 2.68, 21.981], [1.025, 9.674, 23.366], [0.703, 5.169, 18.762], [8.937, 0.928, 22.271], [2.32, 0.924, 23.73], [2.574, 6.858, 14.708], [8.153, 5.997, 15.668], [2.27, 6.183, 21.78], [10.378, 7.925, 23.798], [7.522, 2.682, 21.787], [0.812, 5.641, 13.28], [3.484, 8.6, 14.294], [5.044, 8.243, 16.317], [9.298, 2.521, 14.007], [3.063, 3.105, 15.141], [4.017, 4.268, 16.402], [6.295, 1.024, 13.775], [8.354, 0.973, 12.925], [6.686, 9.384, 14.417], [9.958, 8.092, 17.532], [4.599, 2.633, 18.09], [5.916, 0.684, 16.618], [8.521, 9.991, 17.908], [6.473, 4.134, 18.851], [8.899, 10.124, 11.33], [1.699, 9.547, 14.828], [6.282, 3.043, 16.466], [4.971, 2.496, 14.689], [8.565, 5.354, 11.758], [0.256, 9.48, 12.047], [7.504, 1.533, 10.211], [10.472, 6.868, 15.653]]}, "notes_on_the_results": {"known_limit": "Where our DFT code holds a lanthanide's 4f shell in the core, it uses pslibrary's PAW files with an added f projector. That projector was set by agreement with VASP, so a repeat in VASP isn't wholly independent. "}, "run_times": ["melt and quench of 2 cells with the learned potential PET-MAD, 64 runs (166 atoms): 2,064 to 7,037 s each on 4 vCPUs (AMD EPYC, Intel Xeon).", "r²SCAN relaxation in our DFT code, 128 runs (166 atoms): 518 to 2,985 s each on 16 vCPUs (AMD EPYC, Intel Xeon).", "HSE06 single point in our DFT code, 4 runs (166 atoms): 875 to 1,582 s each on 16 vCPUs (AMD EPYC, Intel Xeon)."]}